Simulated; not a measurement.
{"formula": "Al4SbAs3", "space_group": "P-43m", "property": "core-level binding energy in X-ray photoemission", "of": {"line": "Sb 3d5/2"}, "method": {"name": "HSE06 without the valence electrons' spin–orbit coupling, with a core electron taken out of one atom in a supercell of 32 atoms, and the valence electrons relaxed (ΔSCF)", "program": "dft", "known_error": "In our tests without moments, this calculation in HSE06 put 15 measured lines of elements past Ti too low by 0.4 to 2.8 eV, so only differences between one element's crystals should be set against measurements."}, "notes": ["The hole leaves the supercell charged. The DFT code adds 0.26 eV for its periodic images, with the electrons' permittivity of 8.8 that it gives in r²SCAN.", "Counted from the valence band's top, an energy tells as much of that top as of the atom's charge, and a spectrum that is counted from the Fermi level would lie higher.", "If the valence band's top is mainly of the p states of Sb, spin–orbit coupling would raise it, and the energy with it, by tenths of an eV.", "The energies are the calculation's own, with no measured line to set their scale. In the supercell, the DFT code's search for a lower state of the electrons was off. Satellites, vibrations and surfaces are left out.", "The remaining notes are on the crystal's structure and ground state.", "Without spin–orbit coupling, a narrow gap in r²SCAN+rVV10 of a compound of Sb, Te, Hg or Tl can be too wide as well as too narrow.", "With spin–orbit coupling a gap in r²SCAN+rVV10 is usually too narrow, so it needn't be nearer the real one than the gap without."], "values": {"binding_energy_from_the_valence_band_top_eV": 524.16, "counted_from": "the valence band's top"}, "structure": {"cell": {"a": 5.79}, "sites": [["Al", "4e", 0.2591, 0.2591, 0.2591], ["Sb", "1a", 0, 0, 0], ["As", "3c", 0, 0.5, 0.5]], "relaxed_in": "r²SCAN+rVV10", "starting_structure": "an ordered model of a disordered alloy, made by putting other elements into a structure from the Materials Project or the Crystallography Open Database and relaxing it with the learned potential PET-OMat"}, "ground_state": {"method": "r²SCAN+rVV10", "program": "dft", "energy_above_hull_meV_per_atom": 30, "magnetic_order": "none"}, "notes_on_the_results": {"notes": ["The same calculation in plain r²SCAN gives 526.94 eV. Part of that difference is the core's own, and alike in all of the element's crystals."]}, "run_times": {"this_property": ["HSE06 single point (8 atoms, 32 k-points): 10 s on 16 vCPUs (AMD EPYC).", "r²SCAN DFPT permittivity and Born charges with their ground state (8 atoms, 256 k-points, 9×9×9 k-mesh for the density and further k-points of its own for the field's response): 50 s on 16 vCPUs (AMD EPYC).", "pydefect, image-charge correction: 2 s on 4 vCPUs (AMD EPYC).", "HSE06 ΔSCF core-level binding energy from a ground state and a spin-polarised core-hole run (32 atoms, 2×2×2 k-mesh): 4.7 min on 16 vCPUs (AMD EPYC).", "r²SCAN+rVV10 single point (8 atoms, 32 k-points): 5 s on 4 vCPUs (AMD EPYC).", "r²SCAN single point (8 atoms, 32 k-points): 5 s on 4 vCPUs (AMD EPYC).", "r²SCAN ΔSCF core-level binding energy from a ground state and a spin-polarised core-hole run (32 atoms, 2×2×2 k-mesh): 20 s on 16 vCPUs (AMD EPYC).", "Together these used 97 vCPU-minutes."]}}